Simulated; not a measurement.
{"material": "amorphous Ti₅₀La₂₈Ge₁₃Ta₉ oxide", "family": "optical oxide films and glasses", "design": {"base": "Ti", "second": "Ta", "second_percent": 9, "third": "La", "third_percent": 28, "fourth": "Ge", "fourth_percent": 13}, "nominal_atomic_percent": {"Ge": 4.48, "La": 9.64, "O": 65.58, "Ta": 3.1, "Ti": 17.21}, "method": "One cell of this glass, which learned potentials quenched from the melt and DFT then relaxed. One cell's values scatter about the glass's. Springs kept the hot anions from pairing. So fast a quench leaves more disorder than a real glass has, and the composition may really crystallise or unmix. VASP then calculated the cells in r²SCAN+rVV10 at one k-point, without spin. A cell counts as relaxed if no force is over 0.15 eV/Å. A learned potential proposes how the ions follow a strain or a field, and directions in which it slides are pinned. That can leave one cell's modulus a fifth too high. The moduli are Voigt's averages, an upper bound. Neighbours are counted within 1.32 times the cation's usual distance to its three nearest anions, and their means are over the cations. The mean bond length averages each kind of bond's median. The formation energy is from the elements' crystals and molecules, whose runs had their own cutoff and k-meshes, with no correction. The electrons' responses are plain r²SCAN's. The spectrum is of independent electrons on a finer mesh, with the empty bands raised by HSE06's shift. Tauc's line is fitted where α is 30,000 to 200,000 per cm, and no gap is given where it ends well below the cells' lowest transitions. The index is at 633 nm, from ε∞ in a finite field, with that spectrum's dispersion.", "check_against_measurements": {"summary": "Against measurements on dense films and bulk glasses of oxides and oxynitrides, this method's mean error, and its root-mean-square error in a change, were: density 1% low and 5% (45 cases); Young's modulus 18% low and 21% (29 cases); index 1% high and 3% (34 cases); dielectric constant κ 3% low and 37% (76 cases); Tauc gap 13% low and 23% (31 cases, and 1 with no value). Over amorphous materials of all sorts, they were 1% high and 2% for 50 bond lengths, and 1% high and 13% for 53 coordination numbers. No formation energy or thermal conductivity was compared.", "properties": {"density": {"bar": "met", "least_change_taken_as_resolved": "12%"}, "Young's modulus": {"bar": "missed, with an error in a change of 21% (23% among films), against a bar of 11% and 64% for predicting no change", "least_change_taken_as_resolved": "26%"}, "refractive index": {"bar": "missed, with an error in a change of 4.1% among films, against a bar of 3.5% and 19% for predicting no change", "least_change_taken_as_resolved": "7%"}, "dielectric constant κ": {"bar": "missed, with an error in a change of 37% (45% among films), against a bar of 15% and 90% for predicting no change", "least_change_taken_as_resolved": "57%"}, "Tauc gap": {"bar": "missed, with an error in a change of 23%, against a bar of 9% and 39% for predicting no change", "least_change_taken_as_resolved": "26%"}, "mean bond length": {"bar": "missed, with an error in a change of 2.7% among films, against a bar of 2% and 22% for predicting no change", "least_change_taken_as_resolved": "4%"}, "mean coordination number": {"bar": "missed, with an error in a change of 13% (15% among films), against a bar of 10% and 69% for predicting no change", "least_change_taken_as_resolved": "17%"}}}, "atoms_in_the_cell": {"Ge": 4, "La": 9, "O": 63, "Ta": 3, "Ti": 17}, "density_g_per_cm3": 5.006, "youngs_modulus_gpa": 90.98, "mean_coordination": 5.758, "mean_bond_length_angstrom": 2.101, "formation_energy_ev_per_atom": -3.247, "bulk_modulus_gpa": 74.551, "shear_modulus_gpa": 35.084, "failures": [], "structure_from_the_learned_potential": {"cubic_cell_side_angstrom": 10.932, "positions_angstrom": {"Ge": [[8.309, 10.447, 7.815], [4.676, 4.979, 10.528], [6.01, 0.86, 4.592], [0.43, 10.288, 7.62]], "La": [[7.36, 7.357, 10.775], [1.468, 6.89, 0.095], [6.827, 10.709, 1.451], [3.175, 10.306, 10.632], [6.385, 3.866, 2.347], [5.791, 5.47, 5.93], [10.779, 0.931, 3.578], [1.791, 8.486, 3.404], [10.569, 10.223, 0.068]], "O": [[5.519, 9.814, 7.135], [6.796, 1.528, 5.981], [7.255, 0.785, 8.417], [8.78, 3.812, 1.55], [0.817, 7.086, 4.961], [4.265, 1.185, 4.589], [3.035, 4.752, 0.133], [4.21, 7.356, 6.729], [5.62, 5.853, 3.423], [6.515, 1.468, 3.044], [5.519, 5.963, 0.795], [8.219, 8.934, 8.71], [10.756, 4.204, 8.775], [2.104, 10.886, 3.631], [8.682, 9.027, 0.832], [8.301, 6.197, 8.885], [0.865, 4.621, 5.96], [6.732, 3.791, 4.624], [3.782, 4.468, 5.481], [5.335, 10.532, 9.813], [0.832, 0.042, 6.061], [7.026, 3.863, 7.771], [2.626, 4.02, 8.164], [5.839, 8.502, 1.384], [4.817, 5.741, 8.955], [3.098, 7.085, 1.84], [1.595, 2.008, 1.966], [3.549, 8.066, 9.81], [2.843, 1.736, 10.166], [10.429, 7.767, 9.957], [4.213, 0.224, 1.744], [7.948, 9.385, 3.21], [0.492, 4.651, 0.997], [6.043, 10.052, 4.614], [3.938, 3.063, 2.25], [1.509, 9.185, 0.863], [10.282, 6.164, 7.295], [10.597, 8.761, 7.267], [8.443, 10.15, 6.11], [3.469, 0.738, 7.353], [2.019, 4.66, 3.127], [10.878, 7.078, 2.062], [10.506, 1.702, 10.417], [8.453, 6.507, 1.747], [5.85, 3.697, 10.601], [8.611, 3.309, 9.586], [1.337, 10.139, 9.068], [6.525, 7.731, 5.564], [1.83, 6.518, 8.499], [9.34, 0.915, 1.611], [4.276, 8.212, 3.899], [9.328, 2.644, 7.188], [9.171, 2.317, 4.403], [7.321, 1.684, 0.072], [10.586, 9.58, 2.841], [9.892, 0.217, 8.303], [3.152, 9.652, 5.675], [2.015, 2.203, 4.717], [1.115, 1.902, 8.02], [5.058, 2.199, 8.585], [8.554, 4.899, 6.129], [9.126, 7.587, 4.526], [10.079, 5.055, 3.785]], "Ta": [[4.857, 7.233, 2.405], [3.273, 1.36, 2.834], [8.115, 2.984, 5.7]], "Ti": [[2.651, 0.43, 5.676], [9.697, 7.622, 8.383], [1.144, 4.962, 7.747], [10.31, 6.205, 5.264], [7.779, 8.881, 4.939], [8.868, 4.674, 8.037], [5.376, 0.327, 8.221], [6.776, 2.731, 9.275], [10.464, 2.278, 8.659], [9.941, 5.345, 2.056], [3.593, 7.028, 8.412], [2.99, 2.235, 8.54], [2.24, 4.026, 4.847], [9.34, 8.265, 2.495], [8.994, 2.34, 0.467], [2.082, 3.814, 1.564], [4.851, 8.838, 5.72]]}}, "structure_relaxed_by_dft": {"cubic_cell_side_angstrom": 10.901, "positions_angstrom": {"Ge": [[8.3, 10.424, 7.783], [4.668, 4.967, 10.467], [5.987, 0.859, 4.601], [0.452, 10.26, 7.609]], "La": [[7.315, 7.355, 10.706], [1.462, 6.865, 0.092], [6.786, 10.69, 1.448], [3.199, 10.274, 10.597], [6.346, 3.873, 2.352], [5.751, 5.441, 5.964], [10.738, 0.914, 3.593], [1.774, 8.463, 3.379], [10.548, 10.203, 0.107]], "O": [[5.484, 9.776, 7.133], [6.721, 1.529, 6.023], [7.265, 0.796, 8.408], [8.722, 3.81, 1.545], [0.85, 6.991, 4.931], [4.241, 1.205, 4.593], [3.015, 4.755, 0.084], [4.164, 7.323, 6.687], [5.619, 5.86, 3.42], [6.49, 1.474, 3.053], [5.492, 5.954, 0.783], [8.186, 8.889, 8.647], [10.752, 4.194, 8.775], [2.097, 10.851, 3.641], [8.636, 9.019, 0.818], [8.294, 6.178, 8.875], [0.817, 4.553, 5.955], [6.701, 3.784, 4.643], [3.716, 4.502, 5.425], [5.343, 10.551, 9.787], [0.818, 0.089, 6.055], [7.035, 3.867, 7.745], [2.692, 4.046, 8.134], [5.783, 8.501, 1.328], [4.849, 5.752, 8.899], [3.068, 7.038, 1.852], [1.576, 1.97, 1.954], [3.561, 8.037, 9.792], [2.876, 1.774, 10.168], [10.399, 7.787, 9.936], [4.199, 0.198, 1.756], [7.859, 9.271, 3.184], [0.464, 4.608, 0.949], [6.023, 10.019, 4.622], [3.922, 3.047, 2.202], [1.537, 9.161, 0.873], [10.273, 6.134, 7.293], [10.6, 8.728, 7.233], [8.433, 10.132, 6.071], [3.471, 0.756, 7.346], [1.983, 4.611, 3.051], [10.838, 7.044, 2.036], [10.491, 1.697, 10.409], [8.418, 6.502, 1.728], [5.851, 3.692, 10.576], [8.612, 3.302, 9.561], [1.375, 10.12, 9.052], [6.499, 7.693, 5.588], [1.819, 6.496, 8.488], [9.294, 0.923, 1.631], [4.269, 8.22, 3.874], [9.319, 2.628, 7.187], [9.103, 2.251, 4.416], [7.303, 1.682, 0.066], [10.525, 9.551, 2.816], [9.884, 0.21, 8.304], [3.136, 9.643, 5.689], [2.0, 2.207, 4.692], [1.144, 1.927, 8.005], [5.071, 2.226, 8.539], [8.576, 4.868, 6.111], [9.111, 7.547, 4.546], [10.061, 5.008, 3.76]], "Ta": [[4.839, 7.217, 2.377], [3.262, 1.357, 2.833], [8.073, 2.961, 5.719]], "Ti": [[2.634, 0.46, 5.675], [9.683, 7.607, 8.355], [1.161, 4.923, 7.725], [10.288, 6.143, 5.251], [7.757, 8.82, 4.938], [8.881, 4.667, 8.025], [5.381, 0.343, 8.172], [6.77, 2.717, 9.255], [10.447, 2.268, 8.652], [9.915, 5.321, 2.033], [3.574, 7.012, 8.379], [3.008, 2.259, 8.527], [2.18, 4.037, 4.788], [9.272, 8.221, 2.464], [8.967, 2.336, 0.477], [2.06, 3.761, 1.488], [4.811, 8.812, 5.69]]}}, "run_times": ["melt and quench on the learned potential PET-MAD-S 1.6 (with VASP's single points, to correct its pressure), 6 runs (96 to 104 atoms): 9,037 to 14,519 s each on 4 vCPUs (AMD EPYC).", "r²SCAN+rVV10 relaxation in VASP, 6 runs (96 to 104 atoms): 1,707 to 3,085 s each on 16 vCPUs (AMD EPYC, Intel Xeon).", "r²SCAN response to a field in VASP, 4 runs (99 to 104 atoms): 1,836 to 4,174 s each on 16 vCPUs (AMD EPYC, Intel Xeon).", "r²SCAN+rVV10 force constants in VASP, 4 runs (99 to 104 atoms): 1,896 to 4,065 s each on 16 vCPUs (AMD EPYC).", "r²SCAN+rVV10 elastic constants in VASP, 6 runs (96 to 104 atoms): 2,926 to 6,471 s each on 16 vCPUs (AMD EPYC, Intel Xeon).", "HSE06 levels in VASP, 4 runs (99 to 104 atoms): 252 to 521 s each on 16 vCPUs (AMD EPYC, Intel Xeon).", "r²SCAN optical spectrum in VASP, 4 runs (99 to 104 atoms): 673 to 1,876 s each on 16 vCPUs (AMD EPYC, Intel Xeon)."]}